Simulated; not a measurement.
{"material": "amorphous SiO₂/largely crystalline HfO₂ with an oxide layer of 75% V and 25% Sr", "family": "dipole layers between amorphous silica and largely crystalline hafnia", "design": {"dopant": "V", "codopant": "Sr", "share": 25}, "added_cations_1e14_per_cm2": {"Sr": 1.81, "V": 5.44}, "method": "Learned potentials made this structure. NEP89 quenched the two films, and PET-MAD relaxed them, and then, with every mass set to 25 u, melted the middle of the stack at 5000 K, held it at 3200 K for 4.5 ps, cooled it to 1400 K in 9 ps and then to 100 K, and relaxed it. r²SCAN at 500 eV (PAW, Γ point, dipole correction) then relaxed it for up to 12 steps, towards 0.12 eV/Å. Atoms tagged 0 stayed where the potentials put them, and those tagged 2 moved as one body. The undoped stacks' and crystalline oxides' values were calculated beforehand in the DFT code, with the same PAW files. A threshold shift is the vacuum step of a blank, which is the same stack with a layer of HfO₂, less this stack's.", "check_against_measurements": "This method missed its check: for six elements, differences between mean shifts were 0.32 V off, where 0.25 was allowed and predicting no change gives 0.44. That supports a large change's direction, and not its size. The other quantities are unchecked. Measured with Sr alone, in other stacks: the most negative of five caps of unknown dose (Kirsch et al., Applied Physics Letters, 2008), whose shifts were 0.25 to 0.6 V in size (Sivasubramani et al., VLSI Symposium 2007). No measured shift was compared for V.", "limits": "There is no silicon channel, gate metal or fixed charge, and the layer was put at the interface by hand. The potentials have no explicit long-range electrostatics. PET-MAD's energies favour large dipoles more than r²SCAN's do, so it probably exaggerates differences between layers. The slab's free faces can set its gap. The melt's height is fixed by an assumed volume for each oxide, which the added thickness mostly repeats.", "note": "This is one small glass. Its step scatters from glass to glass by 0.6 to 1.2 V, depending on the layer, so only the mean of many is a prediction. A state's shares are as the DFT code divides it among the atoms, and another division would give other shares.", "zero_of_the_shifts": "The blank only adds HfO₂ to HfO₂, which should shift nothing, yet its vacuum step lies 0.26 ± 0.05 V from that of the stack with no layer, for an unknown cause. So the zero of these shifts is unsure by about that much, and those from the blank were mostly more negative than the measured ones.", "threshold_shift_of_all_cells_V": {"mean": -0.378, "standard_error": 0.071, "cells": 126, "mean_from_the_stack_with_no_layer": -0.111}, "r2SCAN": {"vacuum_step_hafnia_less_silica_eV": 1.085, "slab_gap_eV": 2.494, "highest_filled_state_shares": {"O": 0.96, "Si": 0.0, "Hf": 0.01, "V": 0.02, "Sr": 0.0}, "lowest_empty_state_shares": {"O": 0.22, "Si": 0.0, "Hf": 0.04, "V": 0.74, "Sr": 0.0}, "threshold_shift_V": -2.605, "largest_force_left_eV_per_angstrom": 0.098, "dopants": {"Sr": {"effective_coordination_number": 5.68, "oxygen_bond_angstrom": 2.558, "share_of_its_oxygens_on_Si": 0.33, "share_of_its_oxygens_on_Hf": 0.25}, "V": {"effective_coordination_number": 3.58, "oxygen_bond_angstrom": 1.723, "share_of_its_oxygens_on_Si": 0.17, "share_of_its_oxygens_on_Hf": 0.46}}, "Si_O_Si_bridges": 44, "oxygens_on_one_Si": 7, "O_O_bonds": 0}, "structure_from_the_learned_potentials": {"cell_angstrom": [10.5, 10.5, 30.0], "elements": "O Si O Si O O O Si O O Si Si O O Si Si O Si O Si O O O O O O Si O O Si Si O Si O O O O O O O O O Si O Si Si Si Si O O O O O O O O Si Si O O O O Si Si O O Si O O O O Si O O Hf O Hf O O O O O O O Hf Hf O Hf O O O O O O O O O O O Hf O Hf O O O Hf Hf O Hf O Hf O O O O Hf O O O O O Hf Hf Hf O Hf O Hf O O O O O Hf Hf O Hf Hf Hf O Hf O Hf O V O O V O O V O O O O O O Sr O O O V O V V O Sr O O", "tags": "1001101011100111000101100011100111001000000110010111100010001011001111101211211111111112221221112222222121112221222121212221111122212112222111221111111111111111111111111", "positions_angstrom": [[5.959, 1.077, 12.148], [8.084, 5.656, 6.664], [2.458, 1.23, 7.86], [0.503, 1.478, 12.02], [4.171, 6.161, 9.964], [4.621, 7.228, 5.569], [2.476, 3.028, 9.911], [8.967, 0.831, 7.248], [4.21, 6.998, 12.328], [5.386, 9.077, 13.328], [2.853, 3.286, 11.476], [7.81, 8.662, 6.866], [7.625, 8.585, 8.499], [8.398, 6.714, 10.645], [3.206, 6.28, 11.296], [6.22, 8.839, 9.276], [8.011, 5.58, 8.292], [2.859, 3.557, 5.831], [8.404, 7.239, 6.337], [8.43, 6.686, 12.279], [5.014, 1.647, 7.307], [5.749, 0.491, 15.087], [0.037, 0.136, 12.871], [6.356, 9.006, 6.234], [0.539, 3.223, 8.029], [4.599, 8.04, 8.033], [5.894, 2.464, 11.339], [9.292, 4.317, 10.199], [6.895, 6.954, 12.712], [5.016, 5.669, 5.983], [3.93, 6.607, 8.459], [5.894, 8.304, 10.695], [1.245, 7.383, 9.322], [2.616, 4.865, 11.775], [9.648, 1.973, 6.3], [4.716, 5.544, 7.561], [0.816, 0.844, 10.54], [10.43, 6.488, 9.016], [6.643, 5.344, 5.899], [5.637, 10.237, 8.822], [2.336, 6.854, 8.216], [2.965, 3.714, 7.443], [6.07, 1.26, 8.454], [7.208, 3.387, 11.625], [5.602, 7.882, 12.347], [10.417, 3.417, 6.51], [4.815, 8.59, 6.503], [9.867, 5.918, 17.446], [9.85, 0.458, 8.543], [9.443, 9.554, 10.784], [7.996, 9.897, 13.094], [1.881, 2.298, 12.348], [1.918, 7.169, 10.794], [3.967, 4.629, 5.236], [7.546, 1.38, 7.807], [0.984, 8.976, 9.108], [9.399, 9.497, 12.439], [3.644, 0.997, 6.718], [3.87, 9.921, 6.288], [9.304, 4.615, 6.279], [4.45, 3.101, 11.685], [1.226, 3.705, 5.528], [9.057, 5.774, 9.521], [8.781, 3.806, 11.658], [8.76, 9.914, 6.461], [3.258, 1.998, 5.472], [0.041, 10.165, 9.744], [4.928, 9.766, 17.384], [5.924, 2.179, 9.737], [8.87, 5.126, 12.673], [0.272, 5.958, 16.153], [2.073, 2.758, 8.395], [8.637, 7.029, 17.537], [3.203, 9.116, 22.942], [8.323, 3.67, 19.162], [8.452, 7.722, 21.091], [1.45, 8.002, 23.228], [1.585, 7.74, 21.089], [1.231, 10.454, 20.491], [6.752, 10.452, 18.97], [1.051, 4.389, 14.289], [6.703, 7.897, 19.231], [4.793, 2.51, 21.064], [5.097, 5.192, 20.796], [3.09, 1.13, 20.626], [3.254, 6.378, 20.626], [4.973, 10.499, 20.826], [10.201, 0.089, 24.33], [8.45, 4.186, 24.756], [4.949, 4.186, 24.764], [1.69, 3.817, 17.205], [8.452, 1.38, 24.705], [1.453, 9.44, 24.754], [4.939, 7.724, 21.08], [3.284, 5.026, 19.073], [1.44, 2.464, 21.082], [10.2, 9.116, 22.941], [8.45, 9.438, 24.756], [4.95, 6.629, 24.707], [3.202, 5.336, 24.332], [10.198, 1.339, 22.746], [3.203, 0.085, 24.333], [1.448, 6.63, 24.699], [7.945, 10.193, 16.521], [1.447, 1.382, 24.703], [10.153, 1.238, 20.562], [1.497, 3.918, 19.316], [10.204, 2.833, 19.224], [6.701, 0.087, 24.333], [3.203, 3.866, 22.942], [8.449, 2.75, 23.23], [8.441, 2.491, 21.077], [6.697, 3.867, 22.943], [3.202, 1.339, 22.75], [4.951, 9.437, 24.76], [4.856, 3.713, 19.352], [6.695, 6.59, 22.751], [3.219, 7.796, 19.122], [6.698, 9.118, 22.94], [1.409, 9.11, 17.712], [10.2, 6.588, 22.746], [8.449, 8.002, 23.23], [6.699, 5.335, 24.334], [10.34, 6.617, 20.625], [9.607, 0.267, 18.673], [6.117, 0.813, 17.063], [5.795, 7.145, 16.716], [4.948, 9.111, 19.323], [1.454, 4.188, 24.756], [3.202, 6.589, 22.749], [4.954, 1.38, 24.709], [3.06, 2.507, 19.09], [8.452, 6.627, 24.7], [8.446, 9.072, 19.407], [6.728, 6.402, 20.586], [10.202, 3.864, 22.941], [4.951, 7.999, 23.231], [1.452, 2.75, 23.229], [10.202, 5.336, 24.329], [8.454, 10.426, 20.903], [6.709, 1.121, 20.695], [7.245, 5.273, 15.716], [4.95, 2.749, 23.233], [6.699, 1.341, 22.749], [7.014, 6.121, 17.084], [9.47, 7.865, 12.756], [6.619, 2.619, 19.364], [9.072, 0.851, 17.049], [8.509, 5.283, 20.374], [10.123, 1.386, 15.919], [1.86, 5.048, 15.544], [1.453, 5.225, 20.89], [10.324, 8.309, 19.465], [4.931, 2.524, 17.386], [9.012, 4.527, 17.469], [7.92, 2.138, 17.275], [9.763, 2.578, 12.1], [9.224, 3.653, 15.162], [3.411, 3.859, 15.459], [7.647, 1.852, 14.024], [3.161, 10.21, 19.202], [3.184, 2.755, 16.725], [0.291, 5.749, 18.788], [1.76, 8.997, 19.249], [6.746, 0.559, 13.67], [6.515, 5.1, 18.592], [4.138, 8.503, 15.46], [2.698, 6.422, 15.146], [2.766, 1.348, 16.111]]}, "structure_after_r2SCAN": {"cell_angstrom": [10.5, 10.5, 30.0], "elements": "O Si O Si O O O Si O O Si Si O O Si Si O Si O Si O O O O O O Si O O Si Si O Si O O O O O O O O O Si O Si Si Si Si O O O O O O O O Si Si O O O O Si Si O O Si O O O O Si O O Hf O Hf O O O O O O O Hf Hf O Hf O O O O O O O O O O O Hf O Hf O O O Hf Hf O Hf O Hf O O O O Hf O O O O O Hf Hf Hf O Hf O Hf O O O O O Hf Hf O Hf Hf Hf O Hf O Hf O V O O V O O V O O O O O O Sr O O O V O V V O Sr O O", "tags": "1001101011100111000101100011100111001000000110010111100010001011001111101211211111111112221221112222222121112221222121212221111122212112222111221111111111111111111111111", "positions_angstrom": [[6.083, 1.089, 12.078], [8.084, 5.656, 6.664], [2.458, 1.23, 7.86], [0.556, 1.468, 12.004], [4.183, 6.158, 9.955], [4.621, 7.228, 5.569], [2.496, 3.029, 9.901], [8.967, 0.831, 7.248], [4.25, 6.994, 12.314], [5.38, 9.09, 13.363], [2.897, 3.281, 11.471], [7.81, 8.662, 6.866], [7.625, 8.585, 8.499], [8.391, 6.713, 10.64], [3.235, 6.286, 11.302], [6.252, 8.867, 9.324], [8.011, 5.58, 8.292], [2.859, 3.557, 5.831], [8.404, 7.239, 6.337], [8.456, 6.689, 12.28], [5.014, 1.647, 7.307], [5.844, 0.69, 14.975], [0.107, 0.111, 12.836], [6.356, 9.006, 6.234], [0.539, 3.223, 8.029], [4.599, 8.04, 8.033], [5.948, 2.486, 11.308], [9.332, 4.322, 10.173], [6.932, 6.968, 12.722], [5.016, 5.669, 5.983], [3.93, 6.607, 8.459], [5.919, 8.34, 10.733], [1.248, 7.382, 9.328], [2.659, 4.858, 11.748], [9.648, 1.973, 6.3], [4.716, 5.544, 7.561], [0.854, 0.843, 10.513], [10.43, 6.488, 9.016], [6.643, 5.344, 5.899], [5.637, 10.237, 8.822], [2.336, 6.854, 8.216], [2.965, 3.714, 7.443], [6.07, 1.26, 8.454], [7.247, 3.433, 11.561], [5.627, 7.895, 12.399], [10.417, 3.417, 6.51], [4.815, 8.59, 6.503], [10.004, 6.068, 17.289], [9.85, 0.458, 8.543], [9.453, 9.565, 10.775], [8.054, 9.89, 13.093], [1.945, 2.264, 12.323], [1.936, 7.164, 10.788], [3.967, 4.629, 5.236], [7.546, 1.38, 7.807], [0.984, 8.976, 9.108], [9.446, 9.487, 12.436], [3.644, 0.997, 6.718], [3.87, 9.921, 6.288], [9.304, 4.615, 6.279], [4.494, 3.094, 11.662], [1.226, 3.705, 5.528], [9.059, 5.777, 9.524], [8.829, 3.806, 11.635], [8.76, 9.914, 6.461], [3.258, 1.998, 5.472], [0.053, 10.17, 9.743], [5.076, 9.921, 17.266], [5.939, 2.215, 9.702], [8.919, 5.128, 12.642], [0.379, 5.996, 15.971], [2.073, 2.758, 8.395], [8.784, 7.188, 17.334], [3.34, 9.327, 22.795], [8.451, 3.876, 19.067], [8.579, 7.932, 20.945], [1.588, 8.213, 23.08], [1.729, 7.956, 20.913], [1.357, 10.662, 20.334], [6.894, 10.65, 18.847], [1.15, 4.393, 14.144], [6.851, 8.088, 19.069], [4.914, 2.72, 20.906], [5.237, 5.396, 20.649], [3.228, 1.326, 20.485], [3.387, 6.569, 20.484], [5.116, 10.71, 20.697], [10.339, 0.3, 24.183], [8.587, 4.398, 24.609], [5.086, 4.397, 24.617], [1.79, 3.934, 17.075], [8.59, 1.592, 24.558], [1.59, 9.652, 24.607], [5.082, 7.926, 20.927], [3.408, 5.204, 18.94], [1.588, 2.674, 20.925], [10.338, 9.327, 22.794], [8.587, 9.649, 24.609], [5.088, 6.84, 24.56], [3.34, 5.547, 24.185], [10.335, 1.55, 22.598], [3.34, 0.296, 24.186], [1.585, 6.841, 24.552], [8.061, 10.351, 16.361], [1.584, 1.593, 24.556], [10.288, 1.443, 20.431], [1.62, 4.106, 19.198], [10.329, 3.031, 19.094], [6.838, 0.298, 24.185], [3.341, 4.077, 22.794], [8.586, 2.962, 23.083], [8.572, 2.702, 20.932], [6.834, 4.078, 22.796], [3.34, 1.55, 22.603], [5.089, 9.648, 24.612], [5.001, 3.918, 19.221], [6.833, 6.801, 22.603], [3.363, 7.972, 18.972], [6.836, 9.329, 22.793], [1.581, 9.244, 17.568], [10.338, 6.8, 22.599], [8.587, 8.213, 23.083], [6.837, 5.546, 24.187], [10.465, 6.817, 20.477], [9.732, 0.462, 18.526], [6.254, 0.965, 16.976], [5.918, 7.275, 16.56], [5.078, 9.297, 19.22], [1.591, 4.399, 24.609], [3.339, 6.801, 22.602], [5.092, 1.591, 24.562], [3.189, 2.687, 18.906], [8.59, 6.838, 24.553], [8.576, 9.277, 19.286], [6.859, 6.618, 20.449], [10.339, 4.076, 22.794], [5.088, 8.21, 23.084], [1.59, 2.962, 23.082], [10.339, 5.547, 24.182], [8.597, 10.639, 20.776], [6.847, 1.325, 20.564], [7.371, 5.396, 15.563], [5.087, 2.96, 23.086], [6.837, 1.552, 22.602], [7.158, 6.277, 16.919], [9.529, 7.852, 12.724], [6.756, 2.808, 19.215], [9.2, 1.002, 16.9], [8.652, 5.498, 20.244], [10.262, 1.518, 15.769], [1.983, 5.058, 15.39], [1.573, 5.435, 20.749], [10.45, 8.512, 19.323], [5.057, 2.655, 17.268], [9.128, 4.698, 17.363], [8.058, 2.295, 17.111], [9.826, 2.577, 12.03], [9.361, 3.792, 15.126], [3.499, 3.87, 15.348], [7.82, 1.944, 13.895], [3.298, 10.384, 19.093], [3.29, 2.823, 16.689], [0.432, 5.951, 18.63], [1.88, 9.177, 19.128], [6.881, 0.66, 13.63], [6.657, 5.29, 18.454], [4.084, 8.588, 15.516], [2.809, 6.442, 15.004], [2.877, 1.388, 16.138]]}, "run_times": ["melt and quench of 2 cells with the learned potential PET-MAD, 64 runs (169 atoms): 2,301 to 7,429 s each on 4 vCPUs (AMD EPYC, Intel Xeon).", "r²SCAN relaxation, 128 runs (169 atoms): 111 to 795 s each on 16 vCPUs (AMD EPYC, Intel Xeon).", "HSE06 single point, 4 runs (169 atoms): 723 to 1,147 s each on 16 vCPUs (AMD EPYC, Intel Xeon)."]}